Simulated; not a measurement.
{"formula": "MgAg4Ga", "space_group": "P4/mmm", "property": "orbital make-up of the electronic states", "method": {"name": "r²SCAN, with Löwdin's projections of the states", "program": "our DFT code", "known_error": "In our tests on 61 crystals, our DFT code and VASP agreed within 0.05 eV on a centre and 1 point on a share nine times in ten, but another choice of orbitals often changes a share by 10 to 60% of itself, and typically moves a centre by 0.1 eV, or by 0.3 for an early metal's d and 0.7 for a metal's p."}, "notes": ["Our DFT code projects the states on free atoms' orbitals, made orthogonal by Löwdin's method, and our own script averages over energy, so counts and shares are approximate.", "A shell's centre is the mean energy of the middle 80% of its filled states, over all its element's atoms, and its marks are the means around their 10% and 90% points. Its count includes its share of the bonds, so a formally empty shell has one too.", "Energies are from the Fermi level, and states are counted down to −12 eV, or −17 for Ga 4s and Ga 4p. A shell may have gaps between its marks, so its centre is a mean and needn't be a level. Weight in a distant band can pull a mark far out, and the centre too.", "Densities of states are of both spins, and are converged to about 5%, except beside narrow peaks and in dips. Those at the Fermi level are averaged over about 0.1 eV, so beside a steep edge they take in its tail."], "caution": "Some of these results are doubtful; see the notes after them.", "values": {"filled_shells": {"Ag 4d": {"electrons_per_atom": 9.8, "centre_eV": -5.1, "lower_mark_eV": -6.2, "upper_mark_eV": -4.0}, "Ga 4s": {"electrons_per_atom": 1.4, "centre_eV": -6.23, "lower_mark_eV": -9.5, "upper_mark_eV": -1.0}, "Ga 4p": {"electrons_per_atom": 2.4, "centre_eV": -3.67, "lower_mark_eV": -7.7, "upper_mark_eV": -0.6}}, "states_at_the_fermi_level_per_eV_per_atom": 0.24, "mean_states_per_eV_per_atom_in_ranges_from_the_fermi_level": {"−1.5 to 0 eV": 0.3, "−0.3 to 0 eV": 0.28, "0 to 0.3 eV": 0.26, "0 to 1.5 eV": 0.25}, "shares_at_the_fermi_level_percent": {"Ga 4p": 25, "Ag 4d": 11, "Ga 4s": 7, "the rest": 57}, "states_at_the_fermi_level_per_eV_per_atom_of_its_element": {"Ag 4d": 0.038, "Ga 4s": 0.1, "Ga 4p": 0.37}}, "structure": {"cell": {"a": 3.06, "c": 11.124}, "sites": [["Mg", "1a", 0, 0, 0], ["Ag", "2g", 0, 0, 0.3401], ["Ag", "2h", 0.5, 0.5, 0.1675], ["Ga", "1d", 0.5, 0.5, 0.5]], "relaxed_in": "r²SCAN", "starting_structure": "a calculated one from the Alexandria database"}, "ground_state": {"method": "r²SCAN", "program": "our DFT code", "energy_above_hull_meV_per_atom": 54, "magnetic_order": "none"}, "notes_on_the_results": {"notes": ["Within 1.5 eV of the Fermi level the density of states, per eV and atom and averaged over about 0.1 eV, is highest (0.32) at −0.90 eV. Within 1.5 eV of the Fermi level it is lowest (0.22) at +1.25 eV.", "The rest of the states lies in shells that aren't named, such as most elements' outer s, or in no orbital, as between the atoms. At the Fermi level it is so large that the named shells are a poor description. Most metals' empty p shells aren't projected on, so their neighbours' counts and shares take in part of that weight.", "The remaining notes are on the crystal's structure and ground state.", "Started from a learned potential's guess instead, DFT relaxes the crystal into another form, with space group P4/mmm and 17.31 Å³ per atom, which is 15 meV per atom lower, and which the energy above the hull doesn't count."]}, "run_times": {"this_property": ["Our DFT code, r²SCAN single point with density of states (6 atoms, 576 k-points, 2,646-point k-mesh for the density of states): 28 s on 4 vCPUs (AMD EPYC)."]}}